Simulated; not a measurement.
{"formula": "Hf3Si2", "space_group": "P4/mbm", "property": "the formation energy and the cohesive energy", "method": {"name": "the RPA on formation and cohesion, starting from the crystal as relaxed in r²SCAN", "program": "VASP 6.6.1", "as_run": ["VASP calculated the energy by the RPA, with exact exchange, on r²SCAN's orbitals, for the structure that r²SCAN relaxed, and moved no atom."], "by_quantity": ["formation energy, cohesive energy: RPA"], "in_general": "Exact exchange plus correlation in the random-phase approximation (RPA), on r²SCAN's orbitals, for the relaxed crystal, its elements and most free atoms, without vibrations. It takes metals and magnets. In our tests it missed 41 measured formation enthalpies by 0.05 eV per atom on average, and r²SCAN by 0.07. Twelve light insulators' cohesive energies were 0.1 to 0.4 eV per atom below the measurements in Goldzak et al. (2022). VASP gives the exchange and correlation energies. In a second check, our DFT code repeats them for the crystal and most elements, but no free atom. Our own scripts combine and extrapolate runs with several cutoffs, k-meshes, boxes and frozen cores.", "caveats": ["The error is judged from the changes with the k-mesh and from tests against a second program. The cohesive energy's error also has an allowance for the free atoms, which is largest, and partly a guess, for an open d shell. Both errors leave out the RPA's own error.", "The RPA's orbitals, r²SCAN's and not PBEsol's, were chosen here partly because they matched measured energies and volumes slightly better, in tests that may have included this crystal."]}, "notes": ["VASP calculated the energy by the RPA, with exact exchange, on r²SCAN's orbitals, for the structure that r²SCAN relaxed, and moved no atom.", "The exact exchange has a correction for the frozen outer core of Si, from separate runs with and without those shells in the valence.", "The error is judged from the changes with the k-mesh and from tests against a second program. The cohesive energy's error also has an allowance for the free atoms, which is largest, and partly a guess, for an open d shell. Both errors leave out the RPA's own error. The calculations went as far as 45 k-points for Hf₃Si₂, with reduced cutoffs on the finest mesh."], "structure": {"cell": {"a": 7.001, "c": 3.658}, "sites": [["Hf", "2a", 0, 0, 0], ["Hf", "4h", 0.1732, 0.6732, 0.5], ["Si", "4g", 0.3764, 0.8764, 0]], "relaxed_in": "r²SCAN", "starting_structure": "a calculated one from the Materials Project"}, "values": {"formation_energy_by_the_RPA_in_eV_per_atom": -0.73, "cohesive_energy_by_the_RPA_in_eV_per_atom": 6.33}, "notes_on_the_results": {"notes": ["Formation energy by the RPA: −0.73 ± 0.03 eV per atom, from hcp Hf (space group P6_3/mmc) and Si (space group Fd-3m), whose energies were found beforehand. Solid Hf and Si are as r²SCAN+rVV10 relaxed them.", "r²SCAN itself gives a formation energy of −0.843 eV per atom.", "Cohesive energy by the RPA: 6.33 ± 0.16 eV per atom, from free atoms, without zero-point motion. For comparison, it gives 6.3 ± 0.3 for hcp Hf and 4.46 for Si, in eV per atom.", "r²SCAN itself gives a cohesive energy of 6.53 eV per atom. On the same structure as the RPA, exact exchange alone gives 3.4 eV per atom. All of these leave out spin–orbit coupling, which lowers a free atom of Hf, whose shell is open. That alone would make a measured cohesive energy lower."], "on_the_method": {"uncertainty_of_the_calculation": {"formation energy": "0.03 eV per atom", "cohesive energy": "0.16 eV per atom"}}}, "run_times": {"this_calculation": ["Choice of k-meshes: 1 s on 4 vCPUs (Intel Xeon).", "VASP, r²SCAN ground state (10 atoms, 1,296 k-points): 6.5 min on 16 vCPUs (AMD EPYC).", "VASP, RPA@r²SCAN total energy with its ground state (10 atoms, 6 k-points, 400 eV cutoff, all bands, 267 eV response cutoff): 25 min on 32 vCPUs (Intel Xeon).", "VASP, EXX@r²SCAN energy with its ground state, 2 runs (10 atoms, 6 k-points): 45 to 71 s each on 16 vCPUs.", "VASP, RPA@r²SCAN total energy at reduced cutoffs with its ground state (10 atoms, 6 k-points, 320 eV cutoff, bands to 204 eV, 139 eV response cutoff): 3.3 min on 16 vCPUs (AMD EPYC).", "VASP, RPA@r²SCAN total energy at reduced cutoffs with its ground state, 2 runs (10 atoms, 320 eV cutoff, bands to 204 eV, 139 eV response cutoff): 10 min (20 k-points) and 25 min (45 k-points) on 32 vCPUs.", "Together these used 35 vCPU-hours."]}}